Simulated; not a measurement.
{"formula": "Zr", "space_group": "P6_3/mmc", "property": "the elastic constants, and the bulk, shear and Young's moduli, in HSE06+D3", "method": {"name": "small strains in HSE06, starting from the crystal as relaxed in HSE06+D3", "program": "dft", "run_in": "HSE06+D3", "as_run": ["The DFT code strained the relaxed crystal in HSE06+D3. Its stresses are corrected for a coarse k-mesh by runs of r²SCAN+rVV10. r²SCAN has next to no gap there, so that correction is rough."], "in_general": "The crystal is relaxed in HSE06, with D3 dispersion if its ground state is in HSE06+D3 or has layers, chains or molecules, and strained slightly along each independent direction, in its magnetic order. Each cell's atoms are relaxed on a coarse k-mesh, and r²SCAN's change of stress on a fine one corrects for that, except in magnetic, correlated or nearly gapless insulators. The moduli are Hill's means at 0 K. The DFT code relaxes the crystal and each strained cell's atoms, and gives the stresses. Our own scripts combine them and fit the constants."}, "caution": "Some of these results are doubtful; see the notes after them.", "values": {"bulk_modulus_in_HSE06+D3_in_GPa": 106, "shear_modulus_in_HSE06+D3_in_GPa": 54, "Young's_modulus_in_HSE06+D3_in_GPa": 138}, "structure": {"cell": {"a": 3.185, "c": 5.041}, "sites": [["Zr", "2c", "1/3", "2/3", 0.25]], "relaxed_in": "HSE06+D3", "starting_structure": "a measured one from the Crystallography Open Database"}, "notes_on_the_results": {"notes": ["The DFT code strained the relaxed crystal in HSE06+D3. Its stresses are corrected for a coarse k-mesh by runs of r²SCAN+rVV10. r²SCAN has next to no gap there, so that correction is rough.", "Elastic constants in GPa (atoms relaxed under strains of about 2%, x along a and y in the plane of a and b): C₁₁ = 183, C₁₂ = 64.8, C₁₃ = 66.1, C₃₃ = 197, C₄₄ = 45.4.", "A polycrystal, by Hill's mean: bulk modulus 106 GPa, shear modulus 53.8 GPa, Young's modulus 138 GPa, Poisson's ratio 0.28.", "With 1,764 k-points on the coarse mesh in place of 1,152, the bulk and shear moduli are 106 and 54.3 GPa, and single strains' stiffnesses move by up to 3%.", "Held at the hybrid's lattice and not its own, and with its atoms relaxed, r²SCAN+rVV10 gives a bulk modulus of 113 GPa and a shear modulus of 40.3 GPa."], "on_the_method": {"caveats": ["With 1,764 k-points on the coarse mesh in place of 1,152, the bulk and shear moduli are 106 and 54.3 GPa, and single strains' stiffnesses move by up to 3%."]}}, "run_times": {"this_calculation": ["r²SCAN+rVV10 relaxation in a fixed cell for the elastic constants, 5 runs (2 atoms, 10,816 k-points): from 5 s (1 step) to 42 s (3 steps) on 16 vCPUs, summing to 85 s.", "HSE06+D3 relaxation in a fixed cell for the elastic constants, 4 runs (2 atoms, 1,152 k-points): from 26 s (1 step) to 3.4 min (3 steps) on 16 vCPUs (AMD EPYC), summing to 5.8 min.", "r²SCAN+rVV10 single point for the elastic constants, 10 runs (2 atoms): from 3 s (1,152 k-points) to 10 s (1,764 k-points) on 4 vCPUs (AMD EPYC), summing to 63 s.", "r²SCAN+rVV10 single point for the elastic constants, 2 runs (2 atoms, 10,816 k-points): 9 to 16 s each on 16 vCPUs (AMD EPYC).", "HSE06+D3 single point for the elastic constants, 4 runs (2 atoms, 1,764 k-points): 33 s to 2.5 min each on 16 vCPUs, summing to 7.3 min.", "Together these used 4.0 vCPU-hours."]}}